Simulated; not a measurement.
{"formula": "C16H14ClNO4", "space_group": "P-1", "property": "orbital make-up of the electronic states", "method": {"name": "r²SCAN+rVV10, with Löwdin's projections of the states", "program": "our DFT code", "known_error": "In our tests on 61 crystals, our DFT code and VASP agreed within 0.05 eV on a centre and 1 point on a share nine times in ten, but another choice of orbitals often changes a share by 10 to 60% of itself, and typically moves a centre by 0.1 eV, or by 0.3 for an early metal's d and 0.7 for a metal's p."}, "notes": ["Our DFT code projects the states on free atoms' orbitals, made orthogonal by Löwdin's method, and our own script averages over energy, so counts and shares are approximate.", "A shell's centre is the mean energy of the middle 80% of its filled states, over all its element's atoms, and its marks are the means around their 10% and 90% points. Its count includes its share of the bonds, so a formally empty shell has one too.", "Energies are from the valence-band top, and states are counted down to −12 eV. A shell may have gaps between its marks, so its centre is a mean and needn't be a level. Weight in a distant band can pull a mark far out, and the centre too.", "The shares of the highest filled and the lowest empty state are means over any states that are degenerate with them. Those within 0.3 eV can differ, since a flatter band nearby can outweigh that state.", "The rest of the states lies in shells that aren't named, such as most elements' outer s, or in no orbital, as between the atoms."], "caution": "Some of these results are doubtful; see the notes after them.", "structure": {"cell": {"a": 8.024, "b": 8.091, "c": 12.251, "alpha": 98.21, "beta": 91.44, "gamma": 117.36}, "sites": [["C", "2i", 0.0105, 0.2006, 0.4684], ["C", "2i", 0.0168, 0.8802, 0.652], ["C", "2i", 0.0998, 0.6454, 0.3817], ["C", "2i", 0.1272, 0.7383, 0.4907], ["C", "2i", 0.163, 0.8428, 0.903], ["C", "2i", 0.1645, 0.9071, 0.7206], ["C", "2i", 0.214, 0.7476, 0.081], ["C", "2i", 0.2249, 0.9072, 0.0246], ["C", "2i", 0.2253, 0.5813, 0.3436], ["C", "2i", 0.2445, 0.1729, 0.8734], ["C", "2i", 0.2824, 0.7681, 0.5615], ["C", "2i", 0.3131, 0.8623, 0.678], ["C", "2i", 0.335, 0.2981, 0.79], ["C", "2i", 0.3792, 0.6116, 0.4141], ["C", "2i", 0.4085, 0.7056, 0.5224], ["C", "2i", 0.411, 0.5064, 0.8365], ["H", "2i", 0.021, 0.3791, 0.6725], ["H", "2i", 0.0696, 0.6342, 0.0747], ["H", "2i", 0.1363, 0.9659, 0.0604], ["H", "2i", 0.2004, 0.5068, 0.2591], ["H", "2i", 0.2338, 0.2552, 0.7169], ["H", "2i", 0.2659, 0.8025, 0.1684], ["H", "2i", 0.2997, 0.6857, 0.0442], ["H", "2i", 0.2981, 0.536, 0.8646], ["H", "2i", 0.3672, 0.0274, 0.0364], ["H", "2i", 0.4466, 0.2656, 0.7612], ["H", "2i", 0.4739, 0.5921, 0.773], ["H", "2i", 0.4775, 0.5619, 0.3854], ["H", "2i", 0.4711, 0.2686, 0.4229], ["H", "2i", 0.4812, 0.4478, 0.094], ["O", "2i", 0.0992, 0.6795, 0.8568], ["O", "2i", 0.1449, 0.2194, 0.5276], ["O", "2i", 0.2253, 0.2289, 0.9667], ["O", "2i", 0.4544, 0.9043, 0.739], ["N", "2i", 0.1861, 0.9784, 0.8354], ["Cl", "2i", 0.1547, 0.0686, 0.3]], "relaxed_in": "r²SCAN+rVV10", "starting_structure": "a measured one from the Crystallography Open Database"}, "values": {"filled_shells": {"C 2p": {"electrons_per_atom": 2.7, "centre_eV": -4.57, "lower_mark_eV": -9.3, "upper_mark_eV": -1.1}, "H 1s": {"electrons_per_atom": 0.7, "centre_eV": -4.55, "lower_mark_eV": -9.7, "upper_mark_eV": -2.0}, "O 2p": {"electrons_per_atom": 4.6, "centre_eV": -2.95, "lower_mark_eV": -6.3, "upper_mark_eV": -0.2}, "N 2p": {"electrons_per_atom": 3.6, "centre_eV": -5.53, "lower_mark_eV": -11.2, "upper_mark_eV": -0.4}, "Cl 3p": {"electrons_per_atom": 5.0, "centre_eV": -3.05, "lower_mark_eV": -6.4, "upper_mark_eV": -1.1}}, "shares_within_0.3_eV_of_the_valence_band_top_percent": {"O 2p": 64, "C 2p": 22, "N 2p": 6, "Cl 3p": 3, "H 1s": 2, "the rest": 3}, "shares_within_0.3_eV_of_the_conduction_band_bottom_percent": {"C 2p": 64, "O 2p": 31, "Cl 3p": 2, "the rest": 2}, "shares_of_the_highest_filled_state_percent": {"O 2p": 60, "C 2p": 25, "N 2p": 7, "H 1s": 3, "Cl 3p": 2, "the rest": 3}, "shares_of_the_lowest_empty_state_percent": {"C 2p": 64, "O 2p": 31, "Cl 3p": 2, "the rest": 2}}, "ground_state": {"method": "r²SCAN+rVV10", "program": "our DFT code", "energy_above_hull_meV_per_atom": 256, "magnetic_order": "none"}, "notes_on_the_results": {"notes": ["What a shell has below the lowest energy that is counted, as in the 2s bands of N, O and F, is left out, so its count can be short. That limit may run through a band here, so the marks and centres of N 2p may depend on it.", "The remaining notes are on the crystal's structure and ground state.", "In our tests on crystals of molecules, so narrow a gap in r²SCAN+rVV10 was typically 25 to 40% narrower than HSE06's, which may itself be too narrow."]}, "run_times": {"this_property": ["Our DFT code, r²SCAN+rVV10 single point with density of states (72 atoms, 48 k-points, 320-point k-mesh for the density of states): 2.6 min on 16 vCPUs (AMD EPYC)."]}}